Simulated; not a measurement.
{"formula": "Zn2GeSiAs4", "space_group": "I-42m", "property": "Bader charges", "method": {"name": "r²SCAN, with Bader's analysis of the density", "program": "our DFT code", "known_error": "In our tests on over 100 crystals, our DFT code's and VASP's mean charges of an element differed by 0.01 e in the median, and by about 0.3 e at most, in perchlorates, where our DFT code's match a calculation with all the electrons."}, "notes": ["A Bader charge is not an oxidation state: in a salt it's usually smaller, and in an alloy it also counts how the atoms share the space.", "Our own script averages the atoms' charges, and gives any maximum of the density on a bond between two like atoms of a non-metal or metalloid to those atoms."], "caution": "The crystal's structure or ground state is in some doubt; see the notes after the results.", "structure": {"cell": {"a": 5.563, "c": 11.353}, "sites": [["Zn", "4d", 0, 0.5, 0.25], ["Ge", "2a", 0, 0, 0], ["Si", "2b", 0, 0, 0.5], ["As", "8i", 0.2434, 0.2434, 0.3743]], "relaxed_in": "r²SCAN", "starting_structure": "a calculated one from the Alexandria database"}, "values": {"mean_charges_e": {"Zn": 0.56, "Ge": 0.54, "Si": 1.18, "As": -0.71}, "mean_basin_volumes_Å3": {"Zn": 15.4, "Ge": 19.6, "Si": 14.7, "As": 27.6}}, "ground_state": {"method": "r²SCAN", "program": "our DFT code", "energy_above_hull_meV_per_atom": 35, "magnetic_order": "none"}, "notes_on_the_results": {"notes": ["The remaining notes are on the crystal's structure and ground state.", "In r²SCAN, a gap as narrow as this crystal's is often half the real one, or less."]}, "run_times": {"this_property": ["Our DFT code, r²SCAN single point with Bader charges (8 atoms, 600 k-points): 27 s on 4 vCPUs (AMD EPYC)."]}}